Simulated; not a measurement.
{"fragment": "NH3", "formula": "H3N", "covered_by": "NH*, 8 in the cell, or 7.9 a nm²", "face": "Rh(111)", "about": "Part of a network of reactions for the thermal atomic layer deposition of Rh on itself. The slab was cut from the crystal at rev-vdW-DF2's lattice (a = 3.811 Å), and is 6.6 Å thick, with its lowest 50% of atoms held. In rev-vdW-DF2's tests of this slab with Cl, CO and an adatom, a finer k-mesh than the energies' moved an energy of adsorption by up to 0.01 eV (0.6%), a wider cell (where the site was the same) by 0.04 eV (2.1%), and more held layers by 0.06 eV (3.0%), where the percentages are of those energies' mean size. The clean slab has no moment in rev-vdW-DF2, but r²SCAN+rVV10 has a magnetic state that is 3 meV an atom lower, which isn't used.", "method": "Plane-wave PAW DFT in our DFT code. rev-vdW-DF2 made the structures and vibrations, from starts that learned potentials proposed, and r²SCAN+rVV10, optB88-vdW and RPBE are single points on those structures. optB88-vdW is close kin to rev-vdW-DF2, so their agreement shows little. RPBE has no dispersion, so it binds large fragments too weakly, to the slab and to each other. A star marks what is adsorbed. Energies are electronic, with no zero-point energy unless they say so. PET-MAD ran with D3 dispersion. The slab is Rh64, with its lowest 32 atoms held, in a cell of 1.01 nm² by 25 Å, with a dipole correction. Its k-mesh is 2×2 shifted for structures and 3×3 shifted for energies, which are extrapolated from a Gaussian smearing of 0.2 eV. Each energy had a search for lower electronic states. rev-vdW-DF2's also tested for a magnet, and the other methods have spin only where it found one. In a bond or a structure the slab's atoms are marked (s) and the layer's (l), and z is from the slab's highest atom under the layer alone. Atoms count as bonded within 1.22 times the sum of their covalent radii plus 0.1 Å, and hollows of different stacking aren't told apart. Wavenumbers are with the slab held still, so by the reduced mass the stretch of a bond to one of its atoms is too low, by up to about half where that atom is much the lighter. The layer is held still too, so the stretch of a heavy atom's bond to one of its light atoms can be several times too low. The layer's copies are spectators, and whatever the equation names is added to them. Every structure has that same count, which stay whole on the slab but are arranged anew, and its energy is taken against the layer alone, as its own search arranged it, which needn't be the lowest way. What is added can squeeze the spectators into the rest of a small cell, which can cost more than on a wide face at this coverage. Only a metal atom that is added, bare or in a complex, may bond to spectators, and not if one of its ligands is their like. Any other bond to one counts as another species, and so as another step. Whether such a layer would form, or last at a process's temperature, isn't tested here.", "the_layer_alone_in_rev-vdW-DF2": {"copies_by_their_bonds": {"N to 3 Rh": 8}}, "known_errors": ["Against 9 binding energies of H, O and small molecules on Ru, Rh and Ir, derived from measurements, the mean absolute error was 0.33 eV (29% of the mean size) in rev-vdW-DF2, 0.49 (43%) in r²SCAN+rVV10, 0.33 (29%) in optB88-vdW and 0.29 (25%) in RPBE. In rev-vdW-DF2, all of them were too strong. RPBE's error is mostly that of NH₃ and two alkanes, which it binds too weakly or not at all. In rev-vdW-DF2, 7 differences between them of over 0.2 eV (0.61 on average) were 25% off, and 100% had the right sign. So rev-vdW-DF2 missed our pass mark (0.2 eV and 25%, with differences under 50% off and 85% right in sign). Trends between faces are barely tested. No measured case had a halogen, a precursor or a large ligand, or was on Mo or a compound.", "That check is of clean faces. Among spectators only two values were checked, water's binding among O on Ru and CO's barrier to burning among O on Rh (with 0.44 of a layer, against the measured 0.5), and the mean absolute error was 0.18 eV (20% of the mean size) in rev-vdW-DF2, 0.33 (37%) in r²SCAN+rVV10, 0.18 (21%) in optB88-vdW and 0.27 (30%) in RPBE. These are too few for a pass.", "A lower arrangement may exist. A fragment that is no step's reactant has seldom had such a start.", "Of 161 random states and tops on covered faces, a search twice as long from another seed found one lower by over 0.1 eV for 29 (18%), by 1.12 eV at most, and only a higher one for 25. It found one for 1 of the 2 that had none.", "In 14 random cases with no spin in the narrower cells, VASP's r²SCAN+rVV10 gave the saddles' heights over their two ends within 0.008 eV of this program's on average (1.0% of their mean size), and 0.04 eV at worst."], "search": "The learned potential PET-MAD relaxed 56 starts, and then 48 changes to the lowest. Another learned potential relaxed the lowest again. DFT relaxed 5 of the proposed structures.", "reaction": "NH3(g) → NH3*", "its_energy_eV": {"covered": {"rev-vdW-DF2": -0.32, "r²SCAN+rVV10": -0.37, "optB88-vdW": -0.36, "RPBE": -0.03, "range": "0.34 eV, 126% of their mean size (0.05 eV without RPBE)", "signs": "too near zero to tell"}, "clean": {"rev-vdW-DF2": -1.14, "r²SCAN+rVV10": -1.26, "optB88-vdW": -1.13, "RPBE": -0.59}}, "rise_from_the_clean_face_eV": {"rev-vdW-DF2": 0.82, "r²SCAN+rVV10": 0.89, "optB88-vdW": 0.77, "RPBE": 0.56, "range": "0.33 eV, 43% of their mean size (0.12 eV without RPBE)", "signs": "agree"}, "in_rev-vdW-DF2": {"bonded": "it lies clear of the slab", "bonded_on_the_clean_face": "N to 1 Rh", "bonds_to_the_slab_Å": "none, and the nearest contact is 2.91 Å", "own_bonds_Å": {"N1–H2": 1.02, "N1–H3": 1.02, "N1–H4": 1.03}, "bader_charge_e": -0.0, "bader_charges_e": {"N1": -1.02, "H2": 0.33, "H3": 0.33, "H4": 0.37}, "work_function_eV": {"the_layer_alone": 2.96, "with_it": 2.93}, "wavenumbers_cm-1": "40 76 90 123 175 355 1022 1602 1603 3291 3428 3480", "to_the_nearest_spectators_Å": ["N1–H(l) 2.21", "H3–H(l) 2.67", "H2–H(l) 2.70"], "structure_Å": "N1 0.00 0.00 3.50; H2 -0.82 0.36 3.98; H3 0.82 0.38 3.98; H4 0.00 0.40 2.55; H(l) 0.00 -1.77 2.18; H(l) 2.71 0.96 2.20; H(l) -2.76 0.96 2.20"}, "notes": ["NH3* is bound differently on the clean face (N to 1 Rh), so the two faces' values are of unlike states."], "run_times": ["a search for a fragment's layers with the learned potential PET-MAD (104 atoms): 1,187 s on 16 vCPUs (AMD EPYC).", "anneals by molecular dynamics, and relaxations with a learned potential, and not DFT (80 atoms): 91 s on one shared H100.", "relaxations with a learned potential, and not DFT, 2 runs (80 to 84 atoms): 1 s each on one shared H100.", "rev-vdW-DF2 relaxation of a slab in our DFT code, 9 runs (80 to 84 atoms): 41 to 186 s each on 16 vCPUs (AMD EPYC).", "rev-vdW-DF2 single point on a slab in our DFT code, with a search for lower electronic states, 4 runs (80 to 84 atoms): 19 to 304 s each on 16 vCPUs (AMD EPYC).", "a search for a fragment's poses with the learned potential PET-MAD (68 atoms): 59 s on 16 vCPUs (AMD EPYC).", "a search for a fragment's poses among spectators with the learned potential PET-MAD (84 atoms): 182 s on 16 vCPUs (AMD EPYC).", "r²SCAN+rVV10 single point on a slab in our DFT code, with a search for lower electronic states, 2 runs (80 to 84 atoms): 133 to 146 s each on 16 vCPUs (AMD EPYC).", "optB88-vdW single point on a slab in our DFT code, with a search for lower electronic states, 2 runs (80 to 84 atoms): 44 to 46 s each on 16 vCPUs (AMD EPYC).", "RPBE single point on a slab in our DFT code, with a search for lower electronic states, 2 runs (80 to 84 atoms): 35 to 36 s each on 16 vCPUs (AMD EPYC).", "rev-vdW-DF2 force constants of an adsorbate by finite differences in our DFT code (84 atoms): 308 s on 16 vCPUs (AMD EPYC)."]}